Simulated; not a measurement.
{"formula": "Na2CdCl4", "space_group": "Pbam", "property": "relaxed structure and formation energy", "method": {"name": "r²SCAN", "program": "dft", "known_error": "On oxides and halides in our tests, it missed measured formation enthalpies by 0.07 eV per atom and volumes by 1% on average. Its competing phases and elements may have used any of our builds. Put on one zero, their energies agreed within 0.13 meV per atom in nine of ten, but about one magnetic run in fifty ended in another state."}, "notes": ["A learned potential took the relaxation's first steps, and DFT finished it. No distortion of lower symmetry was looked for, except any that an order of spins or orbitals brings, so the crystal may be unstable against one.", "The hull is built from a list of measured and predicted phases of these elements, in the same method. Most of those were relaxed by a learned potential and then loosely by DFT, which in a few left the potential's cell as it was.", "A label such as Cl1 counts that element's sites, in the structure's order.", "The formation energy is relative to bcc Na, hcp Cd and Cl₂ molecules.", "The gap of a halide in r²SCAN is typically 25 to 35% too narrow, by our tests."], "values": {"formation_energy_eV_per_atom": -1.789, "energy_above_hull_meV_per_atom": 5, "cohesive_energy_eV_per_atom": 2.99, "band_gap_eV": 4.39, "gap_is_direct": false, "least_direct_gap_eV": 4.42, "density_g_per_cm3": 3.02, "volume_Å3_per_atom": 23.55, "magnetic_order": "none", "dimensions_of_bonding": 3, "is_polar": false, "nearest_neighbours_Å": {"Cd–Cl": 2.59, "Na–Cl": 2.82}, "neighbours": {"Na": "7 Cl (6 at 2.82 to 2.94 and 1 at 3.47 Å)", "Cd": "6 Cl (2 at 2.59 and 4 at 2.67 Å) [CdCl₆ octahedron, angles 85 to 95°]", "Cl1": "2 Cd at 2.67 Å and 3 Na (1 at 2.90, 1 at 2.94 and 1 at 3.47 Å)", "Cl2": "1 Cd at 2.59 Å and 4 Na at 2.82 Å"}, "shortest_distances_of_other_pairs_Å": {"Na–Na": 3.86, "Cd–Cd": 3.93}, "lowest_mixture_of_other_formulas": [{"formula": "Na6CdCl8", "space_group": "Fm-3m", "share_of_atoms": 0.714, "formation_energy_eV_per_atom": -1.96, "structure_is_from": "the Materials Project"}, {"formula": "CdCl2", "space_group": "R-3m", "share_of_atoms": 0.286, "formation_energy_eV_per_atom": -1.378, "structure_is_from": "the Materials Project"}], "energy_above_that_mixture_meV_per_atom": 5}, "structure": {"cell": {"a": 7.002, "b": 11.986, "c": 3.928}, "sites": [["Na", "4g", 0.0877, 0.3178, 0], ["Cd", "2b", 0, 0, 0.5], ["Cl", "4g", 0.2478, 0.0434, 0], ["Cl", "4h", 0.1254, 0.7964, 0.5]], "relaxed_in": "r²SCAN", "before_relaxation": {"source": "a calculated one from the Materials Project", "space_group": "Pbam", "cell": {"a": 7.005, "b": 11.943, "c": 3.93}, "sites": [["Na", "4g", 0.088, 0.3165, 0], ["Cd", "2b", 0, 0, 0.5], ["Cl", "4g", 0.248, 0.0438, 0], ["Cl", "4h", 0.1259, 0.7956, 0.5]]}}, "notes_on_the_results": {"notes": ["Through its 7 Cl, Na shares faces with 2 Na, edges with 3 Na and 4 Cd, and corners with 6 Na and 2 Cd. Through its 6 Cl, Cd shares edges with 8 Na and 2 Cd, and corners with 4 Na.", "Learned potentials relaxed some other structures of this formula and put them higher, and DFT didn't calculate them, so one may still be lower. The nearest are in space groups Pnma and I4/mmm, and are estimated to lie about 25 and 145 meV per atom higher.", "The relaxed crystal is itself among the listed phases, one from the Materials Project, and the Materials Project or the COD lists a sample in its space group.", "No moments survive from a start with parallel spins.", "The band gap is indirect, from a point near k = (0.33, 0, 0) to Γ. At their nearest, the two edges' k-points lie 0.30 Å⁻¹ apart. The least direct gap lies at Γ. Here k is in the reciprocal axes of the conventional cell."]}, "run_times": {"relaxation_and_ground_state": ["r²SCAN single point, 2 runs (14 atoms): 9 s (30 k-points, spin-polarised) and 12 s (112 k-points) on 16 vCPUs.", "r²SCAN relaxation (14 atoms, 30 k-points, 4 steps): 13 s on 4 vCPUs (Intel Xeon 6975P-C).", "r²SCAN single point with band energies, 2 runs (14 atoms, 30 k-points): 11 s (bands at 19 k-points) and 16 s (bands at 71 k-points) on 4 vCPUs (Intel Xeon 6975P-C).", "Together these used 8.3 vCPU-minutes."]}}